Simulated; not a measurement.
{"formula": "Ti5Ta", "space_group": "Cm", "property": "magnetic ground state among collinear orders", "method": {"name": "r²SCAN", "program": "dft", "known_error": "On metals with no moment on V to Ni or in an f shell in our tests, it told rightly whether a magnet has a net moment or is an antiferromagnet in 4 of 7, gave moments to 7 of 18 that have no magnetic order, and made weak magnets' moments several times too large. Its competing phases and elements may have used any of our builds. Put on one zero, their energies agreed within 0.13 meV per atom in nine of ten, but about one magnetic run in fifty ended in another state."}, "notes": ["The moments are spins alone, and a site's is that within a sphere whose radius is about 0.4 of its atom's shortest bond.", "A label such as Ti1 counts that element's sites, in the structure's order.", "The values with spin–orbit coupling rest on a further run, with no atom moved and the spins started along c. All the others leave it out."], "caution": "Some of these results are doubtful; see the notes after them.", "structure": {"cell": {"a": 10.861, "b": 2.789, "c": 8.044, "beta": 120.72}, "sites": [["Ti", "2a", 0, 0, 0], ["Ti", "2a", 0.0024, 0, 0.3388], ["Ti", "2a", 0.2518, 0, 0.9959], ["Ti", "2a", 0.4905, 0, 0.6623], ["Ti", "2a", 0.7455, 0, 0.665], ["Ta", "2a", 0.7454, 0, 0.3259]], "relaxed_in": "r²SCAN", "starting_structure": "a calculated one from the Alexandria database"}, "values": {"magnetic_order": "antiferromagnetic", "kind_of_order_is_decided_in_this_method": true, "net_moment_μB_per_formula_unit": 0.0, "site_moments_μB": {"Ti1": [0.3, -0.3], "Ti2": [0.43, -0.43], "Ti3": [0.44, -0.44], "Ti4": [0.4, -0.4], "Ti5": [0.46, -0.46], "Ta": [0.03, -0.03]}, "with_spin_orbit": {"sizes_of_spin_moments_μB": {"Ti": {"from": 0.31, "to": 0.45}}}, "without_it_on_the_same_k_points": {"sizes_of_spin_moments_μB": {"Ti": {"from": 0.3, "to": 0.45}}}, "list_of_orders": [{"order": "the ground state's order (spins opposed in none of the Ti1–Ti5 pairs at 2.68 Å, none of the Ti1–Ti2 pairs at 2.74 Å, none of the Ti4–Ti5 pairs at 2.75 Å, none of the Ti1–Ti3 pairs at 2.77 Å, all of the Ti2–Ti5 pairs at 2.93 Å and all of the Ti1–Ti4 pairs at 3.01 Å)", "energy_meV_per_magnetic_atom": -1.0}, {"order": "spins opposed in none of the Ti1–Ti5 pairs at 2.68 Å, all of the Ti4–Ti5 pairs at 2.75 Å, all of the Ti1–Ti3 pairs at 2.77 Å and all of the Ti1–Ti4 pairs at 3.01 Å (0.3 μB on only 4/5 of the Ti)", "energy_meV_per_magnetic_atom": 0}, {"order": "spins opposed in all of the Ti1–Ti5 pairs at 2.68 Å, all of the Ti1–Ti2 pairs at 2.74 Å, none of the Ti4–Ti5 pairs at 2.75 Å, all of the Ti1–Ti3 pairs at 2.77 Å, all of the Ti2–Ti5 pairs at 2.93 Å and none of the Ti1–Ti4 pairs at 3.01 Å", "energy_meV_per_magnetic_atom": 0.0}]}, "ground_state": {"method": "r²SCAN", "program": "dft", "energy_above_hull_meV_per_atom": 55}, "notes_on_the_results": {"notes": ["By their coarse meshes of k-points, the list's energies can be several meV off.", "Spins are parallel out to 2.79 Å, and opposed in all of the Ti2–Ti5 pairs at 2.95 Å and in all of the Ti3–Ti5 pairs at 2.97 Å. The spins form alternating (010) layers, 1.4 Å apart. DFT often gives a metal weak moments that the real one lacks, so this one's may not be real.", "This is the lowest state found from 35 collinear starts. The list's distances and energies, per Ti, are from rougher runs with fewer k-points, on the structure relaxed from parallel spins. With the two compared states relaxed and with the full k-points, this state lies 1.9 meV per Ti below the state that parallel spins led to. Some spins of a parallel start turned over by themselves, so there is no relaxed parallel state to compare with. The list leaves out further states, from +0.7 up."]}}